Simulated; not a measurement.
{"formula": "Bi2CrPaO6", "space_group": "P1", "property": "magnetic ordering temperature, exchange couplings and magnons", "method": {"name": "r²SCAN+U (U = 1 eV on Cr) fit to collinear orders' energies, with a classical Monte Carlo", "program": "The DFT code and UppASD 6.0.2", "known_error": "On oxides and fluorides with a U it was mostly too low, and came within a quarter of the measured ordering temperature for 7 of 9 in our first test but only 1 of 11 in a second, where it gave 0.1 to 2 times the measured one, and it was far too high for a ferromagnetic iodide."}, "notes": ["The couplings are from the energies of collinear orders, with the relaxed crystal held. 28 runs were made, in cells of up to 40 atoms. The k-meshes have 16 to 40 points.", "The magnons are from linear spin-wave theory without anisotropy.", "The Curie–Weiss temperature is much rougher than an ordering temperature, and can have the wrong sign where couplings compete.", "A coupling's neighbours are the number of such pairs that an atom of its first site has, on average.", "With the same couplings, quantum spins S would have mean-field and Curie–Weiss temperatures (S + 1)/S times as large as these classical ones.", "With a U the couplings and magnons may still be too strong. Classical spins order too low, which can hide that in the temperature.", "The values leave out spin–orbit coupling.", "The remaining notes are on the crystal's structure and ground state.", "Few compounds of Pa have been made, so a missing competing phase is likelier than usual.", "In our tests on oxides, the gap in r²SCAN with a U missed measured ones by 0.5 eV on average, and was about as often too wide as too narrow.", "With spin–orbit coupling a gap in r²SCAN+U is usually too narrow, so it needn't be nearer the real one than the gap without.", "r²SCAN+U can choose the wrong magnetic order, or give one to a crystal that really has none."], "caution": "The crystal's structure or ground state is in some doubt; see the notes after the results.", "structure": {"cell": {"a": 5.655, "b": 5.259, "c": 6.576, "alpha": 73.33, "beta": 63.93, "gamma": 84.19}, "sites": [["Bi", "1a", 0, 0, 0], ["Bi", "1a", 0.4276, 0.4519, 0.1996], ["Cr", "1a", 0.176, 0.5734, 0.6332], ["Pa", "1a", 0.6767, 0.0642, 0.6268], ["O", "1a", 0.3598, 0.8441, 0.664], ["O", "1a", 0.3388, 0.2925, 0.8045], ["O", "1a", 0.6387, 0.8152, 0.9818], ["O", "1a", 0.7678, 0.2632, 0.2346], ["O", "1a", 0.924, 0.2756, 0.7235], ["O", "1a", 0.9836, 0.8321, 0.479]], "relaxed_in": "r²SCAN+U (U = 1 eV on Cr)", "starting_structure": "a calculated one from the Alexandria database"}, "values": {"neel_temperature_K": null, "mean_field_temperature_K": 25, "curie_weiss_temperature_K": 20, "model_keeps_the_order": true, "magnon_bandwidth_meV": 9.2, "fastest_magnon_speed_km_per_s": 1.5, "slowest_magnon_speed_km_per_s": 0.12, "mean_spins_with_what_they_induce_μB": {"Cr": 3.0}, "chief_couplings": [{"pair": "Cr–Cr", "distance_Å": 5.66, "neighbours": 2, "spins": "opposed", "J_meV": -0.03}, {"pair": "Cr–Cr", "distance_Å": 6.52, "neighbours": 2, "spins": "opposed", "J_meV": -0.31}, {"pair": "Cr–Cr", "distance_Å": 6.58, "neighbours": 2, "spins": "parallel", "J_meV": 2.8}, {"pair": "Cr–Cr", "distance_Å": 7.15, "neighbours": 2, "spins": "opposed", "J_meV": -0.03}, {"pair": "Cr–Cr", "distance_Å": 7.32, "neighbours": 2, "spins": "parallel", "J_meV": -0.22}, {"pair": "Cr–Cr", "distance_Å": 7.51, "neighbours": 2, "spins": "parallel", "J_meV": -0.15}, {"pair": "Cr–Cr", "distance_Å": 8.1, "neighbours": 2, "spins": "parallel", "J_meV": 0.12}, {"pair": "Cr–Cr", "distance_Å": 9.17, "neighbours": 2, "spins": "parallel", "J_meV": 0.36}]}, "ground_state": {"method": "r²SCAN+U", "program": "dft", "energy_above_hull_meV_per_atom": 290, "magnetic_order": "antiferromagnetic"}, "notes_on_the_results": {"notes": ["They are fitted to E = −Σ J e·e over pairs of unit vectors, so a positive J favours parallel spins. There are 9 couplings, out to 9.2 Å, which take in those of longer bonds. Of the couplings, 1 is too small to tell from none, and taken as none. The fit misses the energies by 0.02 meV per spin, where those energies span 6.9 meV per spin.", "All of one atom's couplings add up to: Cr +6.57 meV. In such a sum each counts as positive where it favours this order. In the model, parallel spins lie 0.74 meV per spin above this order, with the structure held.", "In the model this order is stable against every small turn, so no spiral, canting or other order lies lower.", "In a classical Monte Carlo (UppASD) it orders at 11 K, against 25 K in mean field. In one direction the order has next to no stiffness, so the Monte Carlo's figure depends much on the shape of the sample that was simulated, and isn't given as a value.", "The remaining notes are on the crystal's structure and ground state.", "The crystal's relaxation moved far from the starting structure."]}, "run_times": {"this_property": ["r²SCAN+U single point, 28 runs (spin-polarised): from 17 s (20 atoms, 30 k-points) to 2.2 min (40 atoms, 16 k-points) on 16 vCPUs (Intel Xeon), summing to 28 min.", "UppASD, classical Heisenberg Monte Carlo temperature scan with the model's ground state and spin waves (2 spins and 16 couplings per cell, supercells of some thousands of spins): 20 s on 16 vCPUs (AMD EPYC).", "Together these used 7.5 vCPU-hours."]}}